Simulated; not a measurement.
{"formula": "NiAgIn4", "space_group": "P4/mmm", "property": "orbital make-up of the electronic states", "method": {"name": "r²SCAN, with Löwdin's projections of the states", "program": "our DFT code", "known_error": "In our tests on 61 crystals, our DFT code and VASP agreed within 0.05 eV on a centre and 1 point on a share nine times in ten, but another choice of orbitals often changes a share by 10 to 60% of itself, and typically moves a centre by 0.1 eV, or by 0.3 for an early metal's d and 0.7 for a metal's p."}, "notes": ["Our DFT code projects the states on free atoms' orbitals, made orthogonal by Löwdin's method, and our own script averages over energy, so counts and shares are approximate.", "A shell's centre is the mean energy of the middle 80% of its filled states, over all its element's atoms, and its marks are the means around their 10% and 90% points. Its count includes its share of the bonds, so a formally empty shell has one too.", "Energies are from the Fermi level, and states are counted down to −12 eV, or −17 for In 5s and In 5p. A shell may have gaps between its marks, so its centre is a mean and needn't be a level. Weight in a distant band can pull a mark far out, and the centre too.", "Densities of states are of both spins, and are converged to about 5%, except beside narrow peaks and in dips. Those at the Fermi level are averaged over about 0.1 eV, so beside a steep edge they take in its tail.", "The rest of the states lies in shells that aren't named, such as most elements' outer s, or in no orbital, as between the atoms. Most metals' empty p shells aren't projected on, so their neighbours' counts and shares take in part of that weight.", "These states are calculated without spin–orbit coupling, which would split In 5p."], "values": {"filled_shells": {"Ni 3d": {"electrons_per_atom": 8.9, "centre_eV": -1.75, "lower_mark_eV": -2.7, "upper_mark_eV": -0.9}, "Ag 4d": {"electrons_per_atom": 9.7, "centre_eV": -5.64, "lower_mark_eV": -6.3, "upper_mark_eV": -4.7}, "In 5s": {"electrons_per_atom": 1.2, "centre_eV": -5.69, "lower_mark_eV": -8.6, "upper_mark_eV": -1.8}, "In 5p": {"electrons_per_atom": 2.1, "centre_eV": -3.26, "lower_mark_eV": -7.4, "upper_mark_eV": -0.6}}, "states_at_the_fermi_level_per_eV_per_atom": 0.36, "mean_states_per_eV_per_atom_in_ranges_from_the_fermi_level": {"−1.5 to 0 eV": 0.6, "−0.3 to 0 eV": 0.38, "0 to 0.3 eV": 0.35, "0 to 1.5 eV": 0.33}, "shares_at_the_fermi_level_percent": {"In 5p": 61, "Ni 3d": 18, "In 5s": 12, "Ag 4d": 2, "the rest": 7}, "states_at_the_fermi_level_per_eV_per_atom_of_its_element": {"Ni 3d": 0.39, "Ag 4d": 0.043, "In 5s": 0.063, "In 5p": 0.33}}, "structure": {"cell": {"a": 4.442, "c": 6.573}, "sites": [["Ni", "1a", 0, 0, 0], ["Ag", "1d", 0.5, 0.5, 0.5], ["In", "4i", 0, 0.5, 0.2293]], "relaxed_in": "r²SCAN", "starting_structure": "a calculated one from the Alexandria database"}, "ground_state": {"method": "r²SCAN", "program": "our DFT code", "energy_above_hull_meV_per_atom": 9, "magnetic_order": "none"}, "notes_on_the_results": {"notes": ["Within 1.5 eV of the Fermi level the density of states, per eV and atom and averaged over about 0.1 eV, is highest (1.27) at the lower end of that range. Within 1.5 eV of the Fermi level it is lowest (0.30) at +0.90 eV."]}, "run_times": {"this_property": ["Our DFT code, r²SCAN single point with density of states (6 atoms, 384 k-points, 2,250-point k-mesh for the density of states): 34 s on 4 vCPUs (AMD EPYC)."]}}